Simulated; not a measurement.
{"formula": "CdIn4P4S", "space_group": "R3m", "property": "surface energy and band edges", "of": {"face": "(1 0 -1 4)", "terminations": ["InS, with InP at 0.68 Å and InP at 1.37 Å beneath it as cut", "InP, with CdP at 0.70 Å, InP at 1.38 Å and InP at 2.08 Å beneath it as cut"]}, "method": {"name": "r²SCAN+rVV10 on a slab", "program": "dft"}, "notes": ["The cut breaks 8.2 In–P (2.53 to 2.57 Å) and 2.7 Cd–S (2.59 Å) bonds per nm², for the two new faces together.", "The slab's two sides differ, so its energy and stress are their means, and any pair of numbers is in the order of the terminations.", "The slab is bare and stoichiometric. A learned potential (PET-OMat) chose its cut."], "caution": "Some of these results are doubtful; see the notes after them.", "structure": {"cell": {"a": 4.156, "c": 50.997}, "sites": [["Cd", "3a", 0, 0, 0], ["In", "3a", 0, 0, 0.1988], ["In", "3a", 0, 0, 0.3988], ["In", "3a", 0, 0, 0.5985], ["In", "3a", 0, 0, 0.7988], ["P", "3a", 0, 0, 0.0491], ["P", "3a", 0, 0, 0.2492], ["P", "3a", 0, 0, 0.4491], ["P", "3a", 0, 0, 0.8491], ["S", "3a", 0, 0, 0.6475]], "relaxed_in": "r²SCAN+rVV10", "starting_structure": "a calculated one, made by putting other elements into a structure from the Materials Project or the Crystallography Open Database and relaxing it with the learned potential PET-OMat", "slab": {"atoms": 100, "thickness_A": 17.3, "surface_cell": {"a": 8.31, "b": 17.66, "gamma": 90.0}}}, "values": {"mean_surface_energy_J_per_m2": null, "ionisation_energy_eV": null, "electron_affinity_eV": null}, "ground_state": {"method": "r²SCAN+rVV10", "program": "dft", "energy_above_hull_meV_per_atom": 8, "magnetic_order": "none"}, "notes_on_the_results": {"notes": ["As cut, the slab has an electric field inside, from a polar cut or from charge that passes between its sides, and it wasn't relaxed. Another termination of this face needn't have one. Such a field tilts a slab's levels, and makes its energy depend on its thickness. So its figures are unreliable, and none is given as a value.", "The remaining notes are on the crystal's structure and ground state.", "At its size, the gap in r²SCAN+rVV10 is typically 20 to 40% too narrow, by our tests, and can be under half the real one."], "on_the_method": {"known_error": "None applies, since it gives no value."}}, "run_times": {"this_property": ["The learned potential PET-OMat, first guess at the structure, which DFT may not use (10 atoms): 10 s on 4 vCPUs (AMD EPYC).", "The learned potential PET-OMat, screening and relaxations of candidate slabs, 4 runs (at most 128 atoms): from 50 s (1 face) to 4.3 min (14 faces) on 16 vCPUs (AMD EPYC), summing to 8.6 min.", "r²SCAN+rVV10 relaxation in a fixed cell, 4 runs (cell with vacuum): from 46 s (50 atoms, 6 k-points, 5 steps) to 2.4 min (80 atoms, 8 k-points, 6 steps) on 16 vCPUs (AMD EPYC), summing to 6.1 min.", "r²SCAN+rVV10 single point, 22 runs: from 8 s (10 atoms, 119 k-points) to 9.0 min (100 atoms, 28 k-points, cell with vacuum) on 16 vCPUs (AMD EPYC), summing to 54 min.", "r²SCAN+rVV10 single point (10 atoms, 136 k-points): 27 s on 4 vCPUs (AMD EPYC).", "r²SCAN+rVV10 single point with band energies, 2 runs (80 atoms, cell with vacuum): 3.0 min (7 k-points, bands at 15 k-points) and 3.1 min (8 k-points, bands at 17 k-points) on 16 vCPUs (AMD EPYC).", "r²SCAN+rVV10 single point with band energies (10 atoms, 100 k-points, bands at 1 k-point): 13 s on 4 vCPUs (AMD EPYC).", "HSE06 single point (10 atoms, 100 k-points): 22 s on 16 vCPUs (AMD EPYC).", "HSE06 single point, 2 runs (50 atoms, cell with vacuum): 17 min (3 k-points) and 30 min (4 k-points) on 16 vCPUs (AMD EPYC).", "Together these used 33 vCPU-hours.", "These runs were for 7 cuts of its faces together."]}}